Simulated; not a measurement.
{"formula": "Ba2CaPd2", "space_group": "Immm", "property": "electric field gradients and quadrupole couplings", "method": {"name": "r²SCAN", "program": "our DFT code", "known_error": "In our tests on 74 crystals, 83 quadrupole couplings of various elements lay typically 10% from the measured ones, and within 25% four times in five, though small ones can be far off."}, "notes": ["The gradients are for atoms at rest. Vzz is the tensor's principal value of largest size. A coupling is the size of eQVzz/h, for the isotope's tabulated quadrupole moment Q (Stone, IAEA, INDC(NDS)-0833, 2021).", "The gradient at Pd is what is left of large parts that cancel. In our repeats of gradients over 0.3 × 10²¹ V/m² that passed our other checks, our DFT code's and VASP's sizes differed by over a quarter at 3 of 36 sites of Pd and 12 of 55 of Pt."], "caution": "Some of these results are doubtful; see the notes after them.", "values": {"sites": {"Ba": {"Vzz_1e21_V_per_m2": -2.68, "asymmetry": 0.78, "Vzz_axis": "along c", "isotope": "137Ba", "quadrupole_coupling_size_MHz": 15.3, "highest_NQR_line_MHz": 8.39}, "Ca": {"Vzz_1e21_V_per_m2": 5.11, "asymmetry": 0.22, "isotope": "43Ca", "quadrupole_coupling_size_MHz": 5.04, "highest_NQR_line_MHz": 1.08}, "Pd": {"Vzz_1e21_V_per_m2": -6.55, "asymmetry": 0.78, "isotope": "105Pd", "quadrupole_coupling_size_MHz": 104, "highest_NQR_line_MHz": 28.6}}}, "structure": {"cell": {"a": 4.304, "b": 7.126, "c": 10.657}, "sites": [["Ba", "4i", 0, 0, 0.3127], ["Ca", "2b", 0, 0.5, 0.5], ["Pd", "4g", 0, 0.2972, 0]], "relaxed_in": "r²SCAN", "starting_structure": "a calculated one from the Alexandria database"}, "ground_state": {"method": "r²SCAN", "program": "our DFT code", "energy_above_hull_meV_per_atom": 73, "magnetic_order": "none"}, "notes_on_the_results": {"notes": ["At Ca and Pd, a coarser mesh of k-points may change the gradient by up to a quarter, or by 0.04 × 10²¹ V/m² where it is small."]}, "run_times": {"this_property": ["Our DFT code, r²SCAN single point with electric field gradients (5 atoms, 2,400 k-points): 13 s on 16 vCPUs (AMD EPYC).", "Our DFT code, r²SCAN single point with electric field gradients (5 atoms, 1,215 k-points): 24 s on 4 vCPUs (AMD EPYC).", "Together these used 5.1 vCPU-minutes."]}}